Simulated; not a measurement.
{"property": "core-level binding energies and their shifts (XPS)", "surface": "bare Ru(0001)", "species": "NiCp2 (bis(cyclopentadienyl)nickel), adsorbed whole. Its Ni is bonded to 3 Ru of the surface; 4 of its C are each bonded to 1 Ru of the surface; 2 of its C are each bonded to 3 Ru of the surface; 2 of its H are each bonded to 1 Ru of the surface. Within the adsorbate 5 Ni–C bonds opened.", "structure_from": "r²SCAN+rVV10 in our DFT code relaxed it, after a search with a learned potential. It's the lowest structure found in which the adsorbate stays whole, and its reactions, which may lead lower, weren't searched for. In that functional it lies at -3.86 eV from the clean slab and the free adsorbate.", "series": ["Core levels after adsorption of the compounds MCp2 on bare Ru(0001), changing the central atom M", "Core levels after adsorption of NiCp2 on the close-packed faces of bare metals, changing the metal", "Core levels after adsorption of NiCp2 on the metals, nitrides and oxides that meet in selective deposition, changing the surface", "Core levels after adsorption of NiCp2 on Ru(0001), changing how the surface is ended"], "slab": "The slab was cut from the bulk crystal, with 4 atomic layers. The lowest 2 are held at the bulk's places. Here its cell has 64 Ru, Ni, 10 C and 10 H in all, on 1.01 nm², which makes 0.99 of the added species per nm².", "definition": "A binding energy is the energy that takes one electron out of that atom's core shell, with the other electrons relaxed and the nuclei held, as in the main line of an X-ray photoelectron spectrum (XPS). It counts from the Fermi level. For a shift from a gas, the clean face's work function is added. A shift is this line less the other, so that a positive one is a higher binding energy. Its initial-state part is the change in the depth of the shell's Kohn–Sham level without a hole, and its final-state part is the rest, which is negative where the hole is better screened. Satellites, multiplets and vibrations are left out.", "method": "Plane-wave PAW DFT in VASP 6.6.1, in r²SCAN, RPBE and PBEsol, all on that one structure, with a cutoff of 450 eV, real-space projectors, Gaussian smearing of 0.15 eV, a shifted 3×3 mesh, and the Coulomb kernel cut off across the vacuum. The PAW files are Ru, Ni, C and H. Each energy is the difference of two self-consistent total energies, with and without the hole (ΔSCF). The hole is spherical and has no spin, and the rest of the core is frozen. The runs have no spin. The electron goes to the Fermi level. Our own classical correction, for a charge and its mirror image with the calculated dipole, takes out the repulsion of the hole's periodic images. Charges are Bader's, from critic2, and count the hole's own. They're only a rough guide to a shift, since a hole makes its atom's basin swell, and the border between two atoms of one element moves easily. So a species' gain of Bader electrons overstates what the hole draws from the slab, most of all where its atom is bonded to the surface. A bond here is a distance within about 0.4 Å of the sum of two covalent radii.", "scale": "The calculation gives only differences, so each functional is made to match one measured line of each element, which no shift depends on: Ni 2p3/2 at 852.8 eV from the Fermi level in NiAl (as given by Hsu et al., 1988); C 1s at 290.84 eV in CH4 gas (as given by Wang and Chong, 2025); Ru 3d5/2 at 280 eV from the Fermi level in ruthenium (as given by the X-Ray Data Booklet).", "known_errors": "Our lab check was on faces of metals, clean and with atoms or small molecules. r²SCAN missed 19 measured shifts of the substrate's own top atoms by 0.07 eV on average, or 20% of their mean size (RPBE by 0.06 eV and PBEsol by 0.06 eV), and by 0.1 at most, and had the right sign in 15 of the 15 of 0.2 eV or more. It missed 34 binding energies by 0.20 eV on average, or 0.05% (RPBE by 0.26 eV and PBEsol by 0.27 eV), and by 0.7 at most. In a change of those from one species or surface to another it missed by 0.29 eV, or 23% of the changes' mean size. That met our own marks. It had no case like this one, with such a species on this sort of substrate, so these values' errors may be larger. A transition metal's own line in a compound is less sure: r²SCAN missed 6 measured shifts of Ti, Cr, Fe and Co between gases by 0.45 eV on average, or 18% (HSE06 by 0.30 eV). The scale of Ni is set in a metallic crystal, and carries over to other materials less well. On such scales r²SCAN's binding energies of gases were off from measurements by -0.1 to +0.1 eV for Sn, -1.2 to -0.3 eV for Ti, -1.1 to -0.3 eV for Cr, +0.3 to +0.4 eV for Fe and +0.2 to +0.9 eV for Co (at most 0.3%), and no other element was tested. A distance between such a line and another element's has that error too, and shifts between like compounds should be surer. On the molecules by which we chose the PAW files, r²SCAN's shifts differed on average from those of all-electron PySCF, whose whole core relaxes, by 0.08 eV for Ni (8%; 3 molecules; 0.23 eV in the final-state part alone), 0.05 eV for C (1%; 10 molecules; 0.03 eV in the final-state part alone) and 0.34 eV for Ru (5%; 3 molecules; 0.07 eV in the final-state part alone). In tests on Al, Cu or Ru, a line moved by 0.02 eV on average and 0.07 at most with the holes twice as far apart, at the same coverage (6 holes, in PBEsol); by 0.01 eV on average and 0.02 at most with a finer k-mesh (6 holes, in PBEsol); by 0.04 eV on average and 0.14 at most with a cutoff of 600 eV and exact projectors (6 holes, in r²SCAN). At the top of a tall species the holes' distance moved one by 0.11 eV. No thicker slab of a metal was tested. No shift of a surface species from a free molecule was checked against measurements, and such a one also has the error of the face's vacuum level. The lines are for this coverage, and include the field of the species in the other cells. In three PBEsol tests outside metals, a quarter of the coverage moved a line by 0.14 to 0.37 eV, or 14 to 27% of the species' change to the vacuum level. A line also depends on its structure: bonds 0.02 Å shorter moved one molecule's Hf 4f by 0.22 eV.", "doubts_on_the_structure": ["It counts as whole, but has 6 Ni–C bonds stretched by over 18%, and so has gone part of the way to a reaction."], "substrate": {"about": "Its own lines are of a hole in a supercell of 96 atoms of the bulk crystal, at the slab's calculated lattice. The scales' crystals have lattices of their own, so even a pure metal's line can differ a little from the one that sets its scale.", "binding_energy_eV": {"Ru 3d5/2": {"r²SCAN": 279.99, "RPBE": 280.0, "PBEsol": 279.99}}, "clean_face's_work_function_eV": {"r²SCAN": 5.05, "RPBE": 4.87, "PBEsol": 5.17}, "work_function_with_the_species_in_r²SCAN_eV": 3.68}, "lines": [{"line": "Ni 2p3/2", "atom": "Ni1", "which_is": "Ni in NiCp2, bonded to 4 C, and to 3 Ru of the surface", "atoms_like_it_with_itself": 1, "bond_lengths_ang": {"C": [1.96, 2.01, 2.22, 2.27], "surface Ru": [2.35, 2.43, 2.68]}, "height_over_the_clean_face's_outermost_heavy_atom_ang": 1.8, "binding_energy_eV": {"r²SCAN": 852.55, "RPBE": 852.55, "PBEsol": 852.57}, "shifts": [{"from": "free Ni(CO)4's Ni bonded to 4 C", "eV": {"r²SCAN": -4.23, "RPBE": -4.22, "PBEsol": -4.03}, "initial-state_part_in_r²SCAN_eV": -1.47, "final-state_part_in_r²SCAN_eV": -2.76}], "in_r²SCAN": {"bader_charge_without_and_with_the_hole_e": [0.3, 0.39], "species'_gain_of_bader_electrons_with_the_hole": 0.89, "correction_for_the_hole's_images_already_included_eV": 0.0}}, {"line": "C 1s", "atom": "C2", "which_is": "C in NiCp2, bonded to H and 2 C, and to 3 Ru of the surface", "atoms_like_it_with_itself": 2, "bond_lengths_ang": {"H": [1.12], "C": [1.45, 1.47], "surface Ru": [2.35, 2.42, 2.55]}, "height_over_the_clean_face's_outermost_heavy_atom_ang": 1.9, "binding_energy_eV": {"r²SCAN": 284.64, "RPBE": 284.64, "PBEsol": 284.74}, "shifts": [{"from": "free CH4's C bonded to 4 H", "eV": {"r²SCAN": -1.16, "RPBE": -1.34, "PBEsol": -0.92}, "initial-state_part_in_r²SCAN_eV": 3.15, "final-state_part_in_r²SCAN_eV": -4.31}], "in_r²SCAN": {"bader_charge_without_and_with_the_hole_e": [-0.2, -1.18], "species'_gain_of_bader_electrons_with_the_hole": 0.86, "range_of_the_like_atoms'_initial-state_shifts_from_this_one_eV": [0.0, 0.11], "correction_for_the_hole's_images_already_included_eV": 0.0}}, {"line": "C 1s", "atom": "C3", "which_is": "C in NiCp2, bonded to H and 2 C, and to Ru of the surface", "atoms_like_it_with_itself": 4, "bond_lengths_ang": {"H": [1.09], "C": [1.47, 1.47], "surface Ru": [2.19]}, "height_over_the_clean_face's_outermost_heavy_atom_ang": 2.2, "binding_energy_eV": {"r²SCAN": 283.87, "RPBE": 283.91, "PBEsol": 284.0}, "shifts": [{"from": "free CH4's C bonded to 4 H", "eV": {"r²SCAN": -1.92, "RPBE": -2.07, "PBEsol": -1.66}, "initial-state_part_in_r²SCAN_eV": 2.32, "final-state_part_in_r²SCAN_eV": -4.24}], "in_r²SCAN": {"bader_charge_without_and_with_the_hole_e": [-0.14, -1.16], "species'_gain_of_bader_electrons_with_the_hole": 0.88, "range_of_the_like_atoms'_initial-state_shifts_from_this_one_eV": [-0.06, 0.28], "correction_for_the_hole's_images_already_included_eV": 0.0}}, {"line": "C 1s", "atom": "C4", "which_is": "C in NiCp2, bonded to H, 2 C and Ni", "atoms_like_it_with_itself": 4, "bond_lengths_ang": {"H": [1.09], "C": [1.42, 1.45], "Ni": [1.96]}, "height_over_the_clean_face's_outermost_heavy_atom_ang": 3.2, "binding_energy_eV": {"r²SCAN": 284.21, "RPBE": 284.22, "PBEsol": 284.3}, "shifts": [{"from": "free CH4's C bonded to 4 H", "eV": {"r²SCAN": -1.58, "RPBE": -1.75, "PBEsol": -1.37}, "initial-state_part_in_r²SCAN_eV": 2.4, "final-state_part_in_r²SCAN_eV": -3.98}], "in_r²SCAN": {"bader_charge_without_and_with_the_hole_e": [-0.06, -1.22], "species'_gain_of_bader_electrons_with_the_hole": 0.88, "range_of_the_like_atoms'_initial-state_shifts_from_this_one_eV": [0.0, 0.21], "correction_for_the_hole's_images_already_included_eV": -0.01}}, {"line": "Ru 3d5/2", "atom": "Ru5", "which_is": "surface Ru bonded to 9 Ru, and to 2 C and Ni of the species", "atoms_like_it_with_itself": 1, "bond_lengths_ang": {"Ru": "2.63 to 2.86", "species C": [2.33, 2.35], "species Ni": [2.68]}, "height_over_the_clean_face's_outermost_heavy_atom_ang": 0.1, "binding_energy_eV": {"r²SCAN": 279.78, "RPBE": 279.8, "PBEsol": 279.81}, "shifts": [{"from": "the substrate's own line", "eV": {"r²SCAN": -0.22, "RPBE": -0.2, "PBEsol": -0.18}, "initial-state_part_in_r²SCAN_eV": -0.19, "final-state_part_in_r²SCAN_eV": -0.03}], "in_r²SCAN": {"bader_charge_without_and_with_the_hole_e": [0.07, -0.22], "correction_for_the_hole's_images_already_included_eV": 0.0}}, {"line": "Ru 3d5/2", "atom": "Ru6", "which_is": "surface Ru bonded to 9 Ru, and to 2 C of the species", "atoms_like_it_with_itself": 3, "bond_lengths_ang": {"Ru": "2.58 to 2.76", "species C": [2.19, 2.55]}, "height_over_the_clean_face's_outermost_heavy_atom_ang": 0.0, "binding_energy_eV": {"r²SCAN": 279.69, "RPBE": 279.72, "PBEsol": 279.73}, "shifts": [{"from": "the substrate's own line", "eV": {"r²SCAN": -0.3, "RPBE": -0.28, "PBEsol": -0.26}, "initial-state_part_in_r²SCAN_eV": -0.27, "final-state_part_in_r²SCAN_eV": -0.03}], "in_r²SCAN": {"bader_charge_without_and_with_the_hole_e": [0.1, -0.21], "correction_for_the_hole's_images_already_included_eV": 0.0}}, {"line": "Ru 3d5/2", "atom": "Ru7", "which_is": "surface Ru bonded to H and 9 Ru, and to C of the species", "atoms_like_it_with_itself": 2, "bond_lengths_ang": {"H": [1.92], "Ru": "2.58 to 2.76", "species C": [2.28]}, "height_over_the_clean_face's_outermost_heavy_atom_ang": 0.0, "binding_energy_eV": {"r²SCAN": 279.72, "RPBE": 279.72, "PBEsol": 279.74}, "shifts": [{"from": "the substrate's own line", "eV": {"r²SCAN": -0.28, "RPBE": -0.27, "PBEsol": -0.25}, "initial-state_part_in_r²SCAN_eV": -0.24, "final-state_part_in_r²SCAN_eV": -0.04}], "in_r²SCAN": {"bader_charge_without_and_with_the_hole_e": [0.02, -0.26], "correction_for_the_hole's_images_already_included_eV": 0.0}}, {"line": "Ru 3d5/2", "atom": "Ru8", "which_is": "surface Ru bonded to 9 Ru, and to Ni of the species", "atoms_like_it_with_itself": 2, "bond_lengths_ang": {"Ru": "2.56 to 2.92", "species Ni": [2.35]}, "height_over_the_clean_face's_outermost_heavy_atom_ang": 0.0, "binding_energy_eV": {"r²SCAN": 279.69, "RPBE": 279.7, "PBEsol": 279.72}, "shifts": [{"from": "the substrate's own line", "eV": {"r²SCAN": -0.3, "RPBE": -0.29, "PBEsol": -0.28}, "initial-state_part_in_r²SCAN_eV": -0.22, "final-state_part_in_r²SCAN_eV": -0.08}], "in_r²SCAN": {"bader_charge_without_and_with_the_hole_e": [-0.02, -0.32], "correction_for_the_hole's_images_already_included_eV": 0.0}}], "agreement_of_the_functionals": {"shifts_whose_sign_they_agree_on": 8, "shifts_whose_sign_they_disagree_on": 0, "their_mean_span": "0.19 eV, or 15% of the shifts' mean size"}, "clean_face's_top_atoms'_binding_energies_in_r²SCAN_eV": ["Ru bonded to 9 Ru, 0.0 Å deep: 279.65", "Ru bonded to 12 Ru, 2.0 Å deep: 280.16"], "structure": {"about": "In Å, with z along the outward normal. The atoms with lines are numbered, and the rest of the species and the slab's nearest atoms follow.", "cell_ang": [[10.788, 0.0, 0.0], [-5.394, 9.343, 0.0], [0.0, 0.0, 21.0]], "atoms": ["Ni1 0.00 0.00 0.00", "C2 -2.44 2.72 0.05", "C3 -1.07 3.17 0.33", "C4 1.04 -0.94 1.37", "Ru5 1.78 -1.05 -1.71", "Ru6 -0.93 3.59 -1.82", "Ru7 3.09 -3.38 -1.82", "Ru8 0.40 1.38 -1.85", "C 0.05 -1.92 1.11", "C 0.63 -3.02 0.34", "C 2.00 -2.60 0.02", "C 2.21 -1.29 0.59", "H -0.88 -2.03 1.65", "H 0.42 -4.04 0.68", "H 2.87 -3.34 0.08", "H 3.19 -0.86 0.76", "H 1.06 -0.25 2.21", "C -0.40 2.02 0.96", "C -1.34 0.97 1.14", "C -2.58 1.35 0.47", "H -0.86 4.16 0.72", "H 0.52 2.14 1.51", "H -1.35 0.29 1.99", "H -3.53 0.91 0.73", "H -3.32 3.42 0.17", "Ru -3.69 3.58 -1.84", "Ru 0.35 -3.38 -1.82", "Ru -2.36 1.24 -1.77", "Ru -1.07 -1.14 -1.85", "Ru 1.73 2.06 -3.92", "Ru -0.98 2.06 -3.91", "Ru 4.42 -2.62 -3.90", "Ru 1.72 -2.61 -3.89", "Ru 0.37 4.39 -3.91", "Ru 3.08 -4.96 -3.89", "Ru 1.74 3.61 -1.86", "Ru 0.37 -0.28 -3.87", "Ru 3.05 -0.28 -3.88", "Ru 4.45 -1.04 -1.86", "Ru 5.78 -3.39 -1.85", "Ru 3.09 1.30 -1.85", "Ru 5.72 1.26 -1.86", "Ru -3.68 -1.10 -1.85", "Ru 4.40 3.59 -1.85"]}, "run_times": ["the ground state of a slab in VASP, in PBEsol and then RPBE and then r²SCAN (85 atoms): 1,754 s on 16 vCPUs (Intel Xeon).", "a core hole of a slab in VASP, in PBEsol and then RPBE and then r²SCAN, 8 runs (85 atoms): 1,330 to 3,141 s each on 16 vCPUs (AMD EPYC, Intel Xeon)."]}